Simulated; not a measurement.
{"formula": "WCo3", "space_group": "P6_3/mmc", "property": "phonon-limited electrical resistivity", "method": {"name": "An attempt at harmonic phonons and their coupling to the electrons by linear response in r²SCAN, without spin–orbit coupling, and then at the Boltzmann equation, whose result our own script scales to the converged plasma energy", "program": "dft", "known_error": "In our tests it gave 0.35 to 1.6 times the measured resistivities of 37 compounds, and typically 0.85 times."}, "notes": ["The remaining notes are on the crystal's structure and ground state.", "r²SCAN puts the magnetic metals Cr, Fe and Co too low in energy beside many of their compounds, so one that has been made can seem unstable, most of all where that element is among its competing phases.", "A non-collinear magnetic order, of which none was calculated, may be lower.", "r²SCAN can give a metal moments that are too large, or that the real one lacks, and can choose the wrong order."], "caution": "Some of these results are doubtful; see the notes after them.", "values": {"resistivity_300K_microohm_cm": null}, "structure": {"cell": {"a": 5.071, "c": 4.131}, "sites": [["W", "2c", "1/3", "2/3", 0.25], ["Co", "6h", 0.8373, 0.6746, 0.25]], "relaxed_in": "r²SCAN", "starting_structure": "a measured one from the Crystallography Open Database"}, "ground_state": {"method": "r²SCAN", "program": "dft", "energy_above_hull_meV_per_atom": 88, "magnetic_order": "antiferromagnetic"}, "notes_on_the_results": {"notes": ["No value is given. The ground state has moments, which a run in PBEsol didn't keep, and this calculation is of the crystal without them.", "The run's numbers follow all the same. They may be far off.", "The DFT code relaxed the crystal again in r²SCAN, where its volume is 2.6% smaller. Linear response gave its harmonic phonons and their coupling to the electrons, on a mesh that stands for a supercell 12 Å wide. The electrons' smearing of 0.4 eV, with which the phonons were calculated, can hide a weak charge-density wave.", "By the Boltzmann equation, phonons give a perfect crystal 23.1 μΩ cm at 300 K, as the inverse of its mean conductivity. It is 31.0 in the plane of a and b, and 15.3 along c.", "Carriers, in r²SCAN: a plasma energy of 3.55 eV, 1.10 states per eV per atom at the Fermi level, and a root mean square speed of 0.22 × 10⁶ m/s. The plasma energy is a root mean square over directions. It is 3.13 in the plane of a and b, and 4.27 along c. The density of states is averaged over much less than 0.1 eV, and a mean over that range differs from it.", "Scattering: λ = 0.26, and λ_tr = 0.28 with each collision counted by how much it turns the current. Half of λ_tr comes from phonons under 28.1 meV. The lifetime, by Drude's formula, is 16.8 fs.", "In μΩ cm, the resistivity is 1207 λ_tr over the square of the plasma energy in eV, times 0.91 for how fully 300 K excites the phonons, and times 0.95 for the rest: the current favours the states that scatter least, and the bands change within kT of the Fermi level. With only the temperature and the phonons' excitation changed, as in Ziman's formula, it rises by 0.398% per K at 300 K, and falls to 2 μΩ cm at 77 K, where that formula errs high. Half of the resistivity at 77 K comes from phonons under 24.6 meV.", "The mean free path, weighted by the current, is 5.87 nm. A square wire 8 nm wide along c, the best of three directions at right angles, would have 18.8 μΩ cm, if its walls scatter every electron diffusely. Wires in other directions may differ: in our two tests on cubic metals, they gave up to 7% more in NiAl, and about twice as much in ReO₃.", "By Drude's formula, the resistivity is scaled from the plasma energy on the Fermi surface's mesh to the converged one. The mean free path isn't scaled, and its change with the mesh isn't given. With an eighth of the points on the mesh for the Fermi surface, the resistivity comes out 3% higher, and changes by up to 5% along single directions, and the wire's differs by 6%. That is usually mostly the coarser mesh's own error, and no error bar. The full mesh's density of states is within 3% of the converged one. The phonons' own mesh wasn't refined. The phonons were calculated directly at none of the wavevectors that would double the primitive cell, so an instability there could be missed.", "The Fermi level lies on a narrow peak, where the density of states is 25% above its mean over about 0.2 eV either way. The smeared phonons don't feel that peak, and scattering would wash it out, so λ may be too high. Spin fluctuations are left out, and if they are strong here they would add to the resistivity. Spin–orbit coupling is left out, which may matter with W.", "The remaining notes are on the crystal's structure and ground state.", "Learned potentials relaxed some other structures of this formula and put them higher, and DFT didn't calculate them, so one may still be lower.", "In its magnetic order, a distortion strains the crystal by up to 0.6% and shifts atoms by up to 0.01 Å, which is averaged out in the structure that is given."]}, "run_times": {"this_property": ["r²SCAN single point, 2 runs (8 atoms): 5 s (150 k-points) and 12 s (1,200 k-points) on 4 vCPUs (AMD EPYC).", "r²SCAN relaxation (8 atoms, 576 k-points, 6 steps): 12 s on 4 vCPUs (AMD EPYC).", "r²SCAN DFPT electron–phonon coupling with its ground state, Boltzmann resistivity and Eliashberg equations (8 atoms, 9×9×9 k-mesh, 3×3×3 q-mesh, 20×20×20 fine k- and q-mesh): 48 min on 60 vCPUs (AMD EPYC).", "Together these used 48 vCPU-hours."]}}